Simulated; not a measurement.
{"formula": "La3Fe7B2", "space_group": "R-3m", "property": "Bader charges", "method": {"name": "r²SCAN, with Bader's analysis of the density", "program": "our DFT code", "known_error": "In our tests on over 100 crystals, our DFT code's and VASP's mean charges of an element differed by 0.01 e in the median, and by about 0.3 e at most, in perchlorates, where our DFT code's match a calculation with all the electrons."}, "notes": ["Sites are numbered by element in the order of the structure's list, and are given only where an element's atoms differ by 0.05 e or more.", "A Bader charge is not an oxidation state: in a salt it's usually smaller, and in an alloy it also counts how the atoms share the space.", "Our own script averages the atoms' charges, and gives any maximum of the density on a bond between two like atoms of a non-metal or metalloid to those atoms.", "Electrons between the atoms, as in an electride, count as an atom's unless the density has a maximum there.", "The remaining notes are on the crystal's structure and ground state.", "r²SCAN puts the magnetic metals Cr, Fe and Co too low in energy beside many of their compounds, so one that has been made can seem unstable, most of all where that element is among its competing phases.", "r²SCAN can give a metal moments that are too large, or that the real one lacks, and can choose the wrong order."], "values": {"mean_charges_e": {"La": 1.07, "Fe": -0.18, "B": -0.97}, "charges_of_unlike_sites_e": {"La1": 1.25, "La2": 0.98, "Fe1": -0.46, "Fe2": -0.14}, "mean_basin_volumes_Å3": {"La": 20.5, "Fe": 14.6, "B": 10.7}}, "structure": {"cell": {"a": 5.369, "c": 22.21}, "sites": [["La", "3a", 0, 0, 0], ["La", "6c", 0, 0, 0.144], ["Fe", "3b", 0, 0, 0.5], ["Fe", "18h", 0.1602, 0.8398, 0.3996], ["B", "6c", 0, 0, 0.3298]], "relaxed_in": "r²SCAN", "starting_structure": "a calculated one from the Alexandria database"}, "ground_state": {"method": "r²SCAN", "program": "our DFT code", "energy_above_hull_meV_per_atom": 171, "magnetic_order": "antiferromagnetic"}, "repeats": [{"of": "Bader's analysis", "report": ["The program critic2 divided VASP's r²SCAN density of our DFT code's structure among the atoms by Bader's method.", "Bader charges, in e, as each element's mean: La +1.06, Fe −0.18 and B −0.95.", "Where an element's atoms differ, their charges by site are: La1 +1.24, La2 +0.98, Fe1 −0.46 and Fe2 −0.14."]}], "run_times": {"this_property": ["Our DFT code, r²SCAN single point with Bader charges (24 atoms, 392 k-points, spin-polarised): 40 s on 16 vCPUs (AMD EPYC)."]}}